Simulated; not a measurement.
{"formula": "SiSeS", "space_group": "Ima2", "property": "Seebeck coefficient against doping and temperature", "of": {"carriers": "holes"}, "method": {"name": "Boltzmann equation at a constant relaxation time, on r²SCAN's bands with spin–orbit coupling and without rVV10", "program": "The DFT code and BoltzTraP2 26.3.1", "known_error": "In our only tests with gaps over 1 eV in r²SCAN, on three oxides and TiCoSb, whose gaps reach 2.2 eV, it fell short of all 14 measured coefficients, typically by a third."}, "notes": ["BoltzTraP2 interpolated the bands from 186 k-points that symmetry leaves distinct, and misses further points near the edges by about 1 meV.", "Each mass is that of one parabolic band with as many holes and the same conductivity or Seebeck coefficient.", "The values without an axis are for grains of all orientations side by side.", "While one sign of carrier conducts, the coefficient depends on how the relaxation time changes with energy, and not on its length. The second set of values has scattering in proportion to the density of states, which in doped crystals missed measurements by more, nearly always falling short, and sometimes had the wrong sign.", "The highest power factor is sought among the dopings of 10¹⁷ to 10²¹ per cm³ that give the coefficient the carriers' own sign, and leave the Fermi level within 0.5 eV of the gap.", "Doping only moves the Fermi level in the static crystal's bands, which is crude at 10²¹ per cm³. Phonon drag and polarons are left out, and whether the crystal can be so doped or so heated isn't calculated.", "The remaining notes are on the crystal's structure and ground state.", "The gap in r²SCAN+rVV10 is typically 20 to 30% too narrow, by our tests."], "values": {"net_doping_per_cm3": [1e+18, 1e+19, 1e+20, 1e+21], "seebeck_coefficient_microvolt_per_K": {"300 K": [641, 443, 253, 87], "600 K": [724, 525, 328, 138], "900 K": [759, 561, 363, 166]}, "seebeck_coefficient_with_scattering_by_density_of_states_microvolt_per_K": {"300 K": [558, 362, 186, 73], "600 K": [681, 483, 290, 122], "900 K": [732, 534, 337, 150]}, "seebeck_coefficient_by_axis_microvolt_per_K": {"a": {"300 K": [651, 453, 262, 92], "600 K": [732, 533, 336, 144], "900 K": [766, 567, 369, 171]}, "b": {"300 K": [638, 441, 250, 80], "600 K": [715, 517, 319, 128], "900 K": [749, 551, 352, 155]}, "c": {"300 K": [599, 401, 213, 84], "600 K": [706, 508, 314, 143], "900 K": [757, 559, 362, 174]}}, "conductivity_over_relaxation_time_1e18_per_ohm_m_s": {"300 K": [0.014, 0.14, 1.4, 13], "600 K": [0.013, 0.13, 1.3, 12], "900 K": [0.012, 0.12, 1.2, 11]}, "conductivity_over_relaxation_time_by_axis_1e18_per_ohm_m_s": {"a": {"300 K": [0.022, 0.22, 2.2, 22], "600 K": [0.022, 0.22, 2.2, 22], "900 K": [0.021, 0.21, 2.1, 20]}, "b": {"300 K": [0.016, 0.16, 1.5, 14], "600 K": [0.014, 0.14, 1.4, 12], "900 K": [0.012, 0.12, 1.2, 11]}, "c": {"300 K": [0.0043, 0.042, 0.38, 2.5], "600 K": [0.003, 0.03, 0.29, 2.5], "900 K": [0.0027, 0.027, 0.26, 2.5]}}, "fermi_level_below_the_valence_band_top_eV": {"300 K": [-0.12, -0.06, 0.0, 0.11], "600 K": [-0.3, -0.19, -0.06, 0.09], "900 K": [-0.51, -0.33, -0.15, 0.07]}, "conductivity_mass_in_electron_masses": {"300 K": [2.0, 2.0, 2.0, 2.2], "600 K": [2.2, 2.2, 2.2, 2.3], "900 K": [2.4, 2.4, 2.4, 2.5]}, "seebeck_mass_in_electron_masses": {"300 K": [3.1, 3.1, 3.2, 3.1], "600 K": [3.0, 3.0, 3.0, 2.7], "900 K": [2.6, 2.6, 2.6, 2.4]}, "highest_power_factor_over_relaxation_time_1e10_W_per_m_K2_s": {"300 K": 12, "600 K": 24, "900 K": 31}, "doping_at_that_power_factor_per_cm3": {"300 K": 4e+20, "600 K": 7e+20, "900 K": 9e+20}, "seebeck_coefficient_at_that_power_factor_microvolt_per_K": {"300 K": 149, "600 K": 166, "900 K": 179}, "gap_of_these_bands_eV": 2.55}, "structure": {"cell": {"a": 5.672, "b": 5.731, "c": 9.7}, "sites": [["Si", "4a", 0, 0, 0], ["Se", "4b", 0.25, 0.2289, 0.1238], ["S", "4b", 0.25, 0.6974, 0.383]], "relaxed_in": "r²SCAN+rVV10", "starting_structure": "a calculated one from the Open Quantum Materials Database"}, "ground_state": {"method": "r²SCAN+rVV10", "program": "dft", "energy_above_hull_meV_per_atom": 15, "magnetic_order": "none"}, "notes_on_the_results": {"notes": ["The bands have a gap of 2.55 eV, against a gap of 2.56 eV without spin–orbit coupling.", "Within 0.3 eV of their top, the valence bands have maxima at a point near k = (0, 0.57, 0.01) (2 valleys, in one spin–orbit branch) and at a point near k = (0, 0.57, 0.01) (2 valleys, in one spin–orbit branch, 0.03 eV lower). Here k is in the reciprocal axes of the conventional cell. Valleys with a barrier of under 15 meV between them count as one. Where the coupling parts the spins, a valley that is named for a point may lie beside it."]}, "run_times": {"this_property": ["r²SCAN single point, 2 runs (6 atoms): 5 s (72 k-points) and 15 s (245 k-points) on 4 vCPUs (AMD EPYC).", "r²SCAN single point with band energies, 2 runs (6 atoms, 72 k-points): 11 s (bands at 11 k-points) and 18 s (bands at 78 k-points) on 4 vCPUs (AMD EPYC).", "r²SCAN+SOC single point with band energies, 3 runs (6 atoms, 72 k-points): from 6 s (bands at 31 k-points) to 28 s (bands at 147 k-points) on 16 vCPUs, summing to 48 s.", "BoltzTraP2, band interpolation and Boltzmann transport (6 atoms, 12 bands, 186 irreducible k-points): 5 s on 4 vCPUs (AMD EPYC).", "BoltzTraP2, band interpolation and search for valleys (6 atoms, 12 bands, 186 irreducible k-points): 3 s on 4 vCPUs (AMD EPYC).", "Together these used 17 vCPU-minutes."]}}